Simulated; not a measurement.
{"property": "capture of carriers at a defect's level", "host": "crystalline InGaZnO₄, with Ga and Zn ordered in rows", "formula": "InGaZnO4", "space_group": "P2/m", "defect": "Hf on a site of In next to a vacancy of O", "symbol": "Hf_In–v_O", "level": "(+3/+2)", "lies_on": "site 1 of In's 2 kinds (6 O at a mean 2.19 Å in the crystal) and site 2 of O's 4 kinds (1 Ga and 3 In at a mean 2.15 Å in the crystal)", "series": ["Capture at the levels of Hf_In–v_O in crystalline InGaZnO₄, with Ga and Zn ordered in rows", "Capture at the (+3/+2) level of Hf_In in crystalline InGaZnO₄, with Ga and Zn ordered in rows, alone and with a neighbouring defect", "Capture at the (+3/+2) level of v_O in crystalline InGaZnO₄, with Ga and Zn ordered in rows, alone and with a neighbouring defect"], "method": "Every value is calculated by DFT, and not measured, in our plane-wave PAW DFT code. Each is under its method's name: the screened hybrid HSE06; DD-r²SCAN, which is r²SCAN with a share of 1/ε∞ = 0.247 of unscreened exact exchange; the middle-range hybrid HISS; or plain r²SCAN, whose gap is too narrow. The cell has 168 sites, on r²SCAN's lattice, with one mean-value k-point and smooth cutoffs centred on 510 eV (HSE06 and HISS) and 540 eV (DD-r²SCAN and r²SCAN). Each charge's start came from a search of many sites, shapes and spins in r²SCAN and HSE06, on an earlier build. HSE06 relaxed those starts. To find two states that a downhill path joins, one charge's structure is then given the other charge and relaxed. Each method relaxed both states at those spins, and followed each along the line through the minima, with closed shells kept unpolarised. Lower electronic states were searched for at both minima's structures, and not at the other points. The points take a looser SCF tolerance than the default, which moved a test's energy by under 0.2 meV. Where the carrier leaves its orbital on the defect, the difference of the two curves is extended as a straight line. Levels have Kumagai and Oba's correction (Phys. Rev. B 89, 195205), and count from that method's own band edges. The ions beyond the cell are added, as a second vibration that a point charge displaces, to the relaxation energies, Huang–Rhys factors, light, barriers and cross-sections. Cross-sections follow Alkauskas, Yan and Van de Walle (Phys. Rev. B 90, 075202), on each method's anharmonic curves. All take HSE06's electron–phonon coupling with the bands within 26 meV of the edge, uncorrected for the cell's charge, and a point charge's Sommerfeld factor at HSE06's harmonic mean mass. That analysis is by our own code. There is no spin–orbit coupling, dispersion term, vibrational entropy or narrowing of the gap by vibrations.", "lab_check": {"result": "This kind missed most of the marks that were set before it was compared with measurements. Only its levels passed. The figures are HSE06's, mostly for Si, Ge and GaN, and no gate oxide or silicon nitride was checked.", "levels": "Passed in HSE06 and DD-r²SCAN, and missed in the other two. 55 of 57 were found, and missed by 0.13 eV on average (10% of the gap), and by up to 0.67. DD-r²SCAN's missed by 0.13, HISS's by 0.18 and r²SCAN's by 0.28. Differences within a host missed by 0.14 eV, which is 90% of their mean size, though those over 0.2 eV had the right sign in 93% of pairs. The only three in oxides (Ga₂O₃ and ZnO) were all about 0.4 eV too shallow (34 to 71% of their depth). HSE06's gaps of GaN and AlN are 8% too narrow, and the other hybrids' 5 to 16% too wide. Oxides' gaps may be further off.", "relaxation_energies": "Missed. 20 were too large by 0.17 eV on average (53% of the measured mean), as an offset and not a factor, and the other hybrids' were larger still. In GaN about 0.07 eV of that comes from how the measured ones are defined. Changes within a host were good to 28%, and those over 0.1 eV had the right sign in 96% of pairs. Ten phonon energies were 37% too low, largely as they leave out the ions beyond the cell.", "light": "Missed. All 16 energies were too low, by 0.45 eV on average (17%; DD-r²SCAN's missed by 12% and HISS's by 11%) and by up to 1.3 in ZnO, though changes over 0.2 eV within a host all had the right sign. Ten widths in GaN were within 11% on average, but their order was unreliable.", "cross_sections": "Missed badly. 30 of 44 got a value. The 16 that release under three times their relaxation energy were off by a median factor of 10, and by up to 10⁵. The other 14 were off by a median factor of about 6,000, and by up to 10¹⁰ or more, nearly all too low, as were all 7 at attractive centres.", "barriers": "Missed. The cross-sections' own had a value for only 11, which missed by 0.02 eV on average, or as much as their size. Of the 16 classical barriers on the curves, 8 were under 0.1 eV, and the rest were 0.12 to 2.3 eV. So a high barrier or a small cross-section here doesn't show that the real capture is slow."}, "known_error": "A random sample, of 69 levels of 25 defects, was repeated in HSE06 in a cell about twice as large, at one k-point. In gaps over 2 eV the levels moved by 0.3% of the gap on average, the relaxation energies by 1.5% of their mean and the barriers by 5% of theirs. In narrower gaps those were 1.3%, 7% and 27%, the last mostly in a few cases. Cross-sections typically moved under twofold, but at worst by over 10⁵ (in Ge). By the later, fuller set of those repeats, about one in nine distances between the minima, and one in seven Huang–Rhys factors, moved by 10% or more. Searching 26 crossings in all coordinates changed their barriers by about 20% of their mean, and lowered 5 by over 0.1 eV. In a small cell, VASP's HSE06 repeated 172 sums of the two relaxation energies to 0.3% of their mean in the wider gaps, and to 0.5% in the narrower. In one more it ended in another electronic state, and was 55% higher. A barrier that rests on an extended curve is rough. Searching 61 defects again, with three times the random moves, found a lower state at 7 of their 183 stable charges (4%).", "definitions": "Q is the mass-weighted distance along the straight line from the higher charge's minimum (x = 0) to the lower's (x = 1). A charge's relaxation energy is its energy at the other's structure above its own minimum. Its phonon energy is from the cell's curvature along Q about that minimum, and its Huang–Rhys factor counts the phonons in its relaxation. A barrier on the curves is the least classical energy at which the two states meet, with the carrier at its band's edge. Tunnelling or a crossing off the line can make a real activation energy far lower, and a repulsive centre's field adds to it. Marcus's is (released − λ)²/4λ, for the mean relaxation energy λ, where the two are within twofold. A capture is inverted if it releases more than the final charge's relaxation energy. Light's energies are vertical ones, between the level and that band's edge. They're given where they lie in the gap and both charges keep the carrier on the defect, and don't show that it glows. A width is at half height, for a Gaussian. It takes one vibration along the line for all those in the cell, and so is narrower than they would give wherever soft and stiff ones both take part. A cross-section is for direct capture by many phonons alone, into one final structure, and is the coefficient over √(3kT/m), with the density-of-states mass. It leaves out capture through excited or hydrogen-like states, other vibrations, Auger capture and light, so a real one can be far larger. The carrier is taken to be in its band, though many oxides trap holes by themselves. A host's atom between the sites, with an empty site beside it, has sometimes just swung aside by about 1 Å, with its bonds whole. A small v is a vacancy.", "notes_with_values_in_HSE06_unless_they_name_another_method": ["Some of these results are doubtful; see the notes after them."], "band_gap_eV": {"HSE06": 3.02, "DD-r²SCAN": 4.08, "HISS": 4.04, "r²SCAN": 1.79}, "level_above_valence_band_eV": {"HSE06": 2.72, "DD-r²SCAN": 3.31, "HISS": 3.44, "r²SCAN": 1.67}, "distance_between_the_minima_u½Å": {"HSE06": 4.11, "DD-r²SCAN": 4.2, "HISS": 4.22, "r²SCAN": 3.92}, "longest_move_of_an_atom_Å": {"HSE06": 0.2, "DD-r²SCAN": 0.21, "HISS": 0.22, "r²SCAN": 0.19}, "part_of_each_relaxation_energy_from_ions_beyond_the_cell_eV": 0.26, "states": [{"charge": 3, "net_spin_μB": 0, "structure_in_HSE06": "One Hf lies 0.58 Å from a 6-fold site of In, with 6 O at 2.02 to 2.21 Å. A 4-fold site of O is empty, 2.75 Å from the Hf.", "relaxation_energy_eV": {"HSE06": 1.05, "DD-r²SCAN": 1.17, "HISS": 1.25, "r²SCAN": 0.91}, "phonon_energy_meV": {"HSE06": 20, "DD-r²SCAN": 21, "HISS": 21, "r²SCAN": 19}, "Huang_Rhys_factor": {"HSE06": 44.0, "DD-r²SCAN": 48.0, "HISS": 50.0, "r²SCAN": 38.0}}, {"charge": 2, "net_spin_μB": 1, "structure_in_HSE06": "One Hf lies 0.57 Å from a 6-fold site of In, with 6 O at 2.03 to 2.22 Å. A 4-fold site of O is empty, 2.71 Å from the Hf.", "relaxation_is_a_rough_one_from_an_extended_curve_in": "HSE06, DD-r²SCAN, HISS and r²SCAN", "relaxation_energy_eV": {"HSE06": 0.78, "DD-r²SCAN": 0.97, "HISS": 1.03, "r²SCAN": 0.8}, "phonon_energy_meV": {"HSE06": 18, "DD-r²SCAN": 20, "HISS": 20, "r²SCAN": 16}, "Huang_Rhys_factor": {"HSE06": 33.0, "DD-r²SCAN": 40.0, "HISS": 41.0, "r²SCAN": 37.0}}], "electron_capture": {"reaction": "Hf_In–v_O(+3) + e⁻ → Hf_In–v_O(+2)", "centre": "attractive", "energy_released_eV": {"HSE06": 0.3, "DD-r²SCAN": 0.77, "HISS": 0.6, "r²SCAN": 0.12}, "barrier_rests_on_an_extended_curve_in": "HSE06, DD-r²SCAN, HISS and r²SCAN", "barrier_on_the_curves_eV": {"HSE06": 0.08, "DD-r²SCAN": 0.01, "HISS": 0.05}, "Marcus's_barrier_eV": {"HSE06": 0.1, "DD-r²SCAN": 0.02, "HISS": 0.06, "r²SCAN": 0.16}, "absorbed_light_that_frees_the_carrier_eV": {"HSE06": 1.35, "DD-r²SCAN": 1.94, "HISS": 1.85, "r²SCAN": 1.04}, "doubts_on_the_cross_section": "A value over 1.7e-13 cm² passes what s-wave scattering allows at 300 K, so it only shows that the capture is very fast.", "direct_multiphonon_cross_section_at_300_K_cm²": {"HSE06": 8.6e-13, "DD-r²SCAN": 1.4e-11, "HISS": 3.1e-12, "r²SCAN": 4.7e-14}, "its_range_among_the_hybrids_in_decades": 1.2, "in_HSE06": {"coupling_eV_per_u½Å": 0.21, "coupling_taken_at": "Hf_In–v_O(+2)", "Sommerfeld_factor_at_300_K": 21.0, "coefficient_at_300_K_cm³_per_s": 2e-05, "cross_section_cm²": {"150 K": 4.5e-13, "450 K": 1.1e-12}, "its_activation_energy_near_300_K_eV": 0.02}}, "hole_capture": {"reaction": "Hf_In–v_O(+2) + h⁺ → Hf_In–v_O(+3)", "centre": "repulsive", "energy_released_eV": {"HSE06": 2.72, "DD-r²SCAN": 3.31, "HISS": 3.44, "r²SCAN": 1.67}, "Marcus's_barrier_eV": {"HSE06": 0.89, "DD-r²SCAN": 1.18, "HISS": 1.16, "r²SCAN": 0.19}, "emitted_light_eV": {"HSE06": 1.67, "DD-r²SCAN": 2.14, "HISS": 2.19, "r²SCAN": 0.76}, "its_width_at_0_K_eV": {"HSE06": 0.45, "DD-r²SCAN": 0.46, "HISS": 0.48, "r²SCAN": 0.43}, "doubts_on_the_cross_section": "The coupling along the line is very weak, as it is where symmetry forbids it, so other vibrations, or a band just past the edge, may carry the capture. A point charge overstates the repulsion of so heavy or weakly screened a carrier.", "direct_multiphonon_cross_section_at_300_K_cm²": {"HSE06": "under 1e-24", "DD-r²SCAN": "under 1e-24", "HISS": "under 1e-24", "r²SCAN": "under 1e-24"}, "in_HSE06": {"coupling_eV_per_u½Å": 0.0011, "coupling_taken_at": "Hf_In–v_O(+2)", "Sommerfeld_factor_at_300_K": 1.3e-06}}, "agreement_between_methods": {"the_level_lies": {"in the gap's upper half": "HSE06, DD-r²SCAN, HISS and r²SCAN"}, "the_lower_barrier_on_the_curves_is": {"the electron's": "HSE06, DD-r²SCAN and HISS", "neither, within 0.05 eV or both too high": "r²SCAN"}, "the_electron's_capture_is": {"not inverted": "HSE06, DD-r²SCAN, HISS and r²SCAN"}, "the_hole's_capture_is": {"inverted": "HSE06, DD-r²SCAN, HISS and r²SCAN"}, "range_of_λ_among_the_hybrids_as_percent_of_its_mean": 21}, "atoms_in_HSE06": {"orbital_that_takes_the_carrier": "By Löwdin's projections at x = 0.5 and one k-point, which can make like atoms differ, it has 14% on In1 (mostly p) and 12% on In2 (mostly p), and 16% on the half of the atoms that is furthest from the defect.", "bonds_and_near_distances_that_change_most_Å_from_+3_to_+2": ["In1–In2 3.585 → 3.315", "In2–Ga1 4.159 → 3.906", "In1–Ga1 4.111 → 3.865", "O12–In1 2.095 → 2.174", "In2–O13 2.099 → 2.173", "O11–Zn3 2.385 → 2.315", "Zn1–O2 2.137 → 2.074", "Zn2–O3 2.144 → 2.082", "Ga2–O14 2.089 → 2.151"], "shortest_distances_between_a_vacancy's_neighbours_Å": ["In–In 3.59 → 3.32 (3.30 in the perfect crystal)", "In–Hf 3.73 → 3.59 (3.32 in the perfect crystal)", "In–Hf 3.75 → 3.61 (3.32 in the perfect crystal)", "In–Ga 4.11 → 3.86 (3.61 in the perfect crystal)", "In–Ga 4.16 → 3.91 (3.61 in the perfect crystal)", "Ga–Hf 4.50 → 4.45 (3.63 in the perfect crystal)"], "columns": "atom | place at x = 0, in Å from the defect's middle | move to x = 1, in Å | moments at x = 0 and 1, in μB | Bader charges likewise", "nearest_atoms": ["Hf1 | -0.95 -0.55 -0.82 | 0.05 0.03 -0.02 | 0.00 0.07 | 2.74 2.71", "O1 | -2.60 -1.51 -1.48 | 0.03 0.02 0.01 | 0.00 0.00 | -1.34 -1.34", "O2 | 0.97 -1.22 -1.19 | 0.00 -0.07 -0.08 | 0.00 0.04 | -1.33 -1.34", "O3 | -0.57 1.45 -1.20 | -0.06 0.03 -0.08 | 0.00 0.04 | -1.33 -1.34", "O4 | -2.30 0.41 0.50 | 0.03 0.00 0.02 | 0.00 0.00 | -1.34 -1.34", "O5 | -0.80 -2.21 0.51 | 0.02 0.03 0.02 | 0.00 0.00 | -1.34 -1.34", "O6 | -0.86 -0.49 -3.04 | 0.01 0.00 -0.03 | 0.00 0.00 | -1.35 -1.36", "Ga1 | 0.95 0.54 3.11 | 0.02 0.01 -0.06 | 0.00 0.07 | 1.95 1.90", "In1 | 2.76 -0.46 -0.44 | -0.12 0.09 0.14 | 0.00 0.19 | 1.95 1.70", "In2 | 0.98 2.65 -0.48 | 0.02 -0.14 0.14 | 0.00 0.18 | 1.95 1.74", "O7 | -0.58 -0.34 2.77 | -0.03 -0.01 0.19 | 0.00 0.01 | -1.33 -1.33", "O8 | 0.92 2.34 2.77 | 0.00 0.03 0.06 | 0.00 0.03 | -1.34 -1.34", "O9 | 2.50 -0.39 2.78 | 0.03 -0.01 0.06 | 0.00 0.03 | -1.34 -1.34", "O10 | 2.57 1.49 -1.36 | 0.07 0.04 -0.08 | 0.00 0.06 | -1.31 -1.32", "Zn1 | 0.94 -1.35 -3.33 | 0.01 -0.01 -0.02 | 0.00 0.01 | 1.36 1.36", "Zn2 | -0.71 1.51 -3.33 | 0.00 0.01 -0.02 | 0.00 0.01 | 1.36 1.36", "O11 | 2.65 -0.37 -3.49 | -0.01 0.01 -0.08 | 0.00 0.00 | -1.34 -1.34", "O12 | 4.33 -1.40 -1.47 | -0.09 0.06 0.04 | 0.00 0.00 | -1.33 -1.33", "O13 | 0.97 4.50 -1.47 | 0.00 -0.12 0.04 | 0.00 0.00 | -1.32 -1.33", "Ga2 | 4.28 -1.37 -3.41 | -0.03 0.02 0.04 | 0.00 0.00 | 2.00 1.99", "Zn3 | 2.56 -0.40 -5.87 | 0.01 0.00 -0.01 | 0.00 0.00 | 1.36 1.36", "O14 | 4.26 -1.32 -5.50 | 0.01 -0.01 -0.02 | 0.00 0.00 | -1.34 -1.34"]}, "curves_in_HSE06": {"columns": "x | Q in u½Å | the cell's energy in eV above its own minimum, of Hf_In–v_O(+3) | of Hf_In–v_O(+2). Brackets mark a point that the curve leaves out, as one charge's electrons are changing their state there or before it, and a dash one that wasn't obtained.", "points": ["-1.80 | -7.42 | 2.611 | (2.942)", "-1.33 | -5.48 | 1.406 | (1.763)", "-0.88 | -3.60 | 0.602 | (0.975)", "-0.42 | -1.74 | 0.139 | (0.508)", "0.00 | 0.00 | 0.000 | (0.300)", "0.25 | 1.03 | 0.049 | (0.218)", "0.50 | 2.05 | 0.197 | 0.122", "0.75 | 3.08 | 0.444 | 0.036", "1.00 | 4.11 | 0.793 | 0.000", "1.51 | 6.20 | 1.822 | 0.197", "1.87 | 7.69 | 2.813 | 0.622", "2.27 | 9.34 | 4.168 | 1.418", "2.68 | 11.01 | (5.808) | 2.624"]}, "host_crystal": {"primitive_cell_Å": ["6.6346 0.0248 0.0275", "-1.6479 2.8543 0.0000", "1.6985 0.9806 8.6074"], "supercell_matrix": [[-2, -3, 1], [0, 3, -1], [-1, -3, -1]], "nearest_image_Å": 13.2, "means_over_directions_in_r²SCAN": {"optical_permittivity": 4.05, "static_permittivity": 11.9, "mean_longitudinal_optical_phonon_meV": 70}, "masses_of_one_band_and_valley_in_HSE06": {"electron": {"density_of_states": 0.25, "harmonic_mean": 0.25}, "hole": {"density_of_states": 2.1, "harmonic_mean": 1.7}}}, "notes_on_the_results": {"notes_with_values_in_HSE06_unless_they_name_another_method": ["Hf_In–v_O(+2) is never the lowest charge (a negative U), by at least 0.22 eV: +3 and +1 are equal at 2.50 eV from the valence band's edge, though their lowest states and its own aren't all on one kind of site.", "In the search for starts this pair at +3 and +2 lay above its separated parts at every Fermi level, so there it isn't bound, and would last only while they can't move."]}, "run_times": ["HSE06 relaxation and search for lower electronic states in our DFT code, 2 runs (167 atoms): 21 to 26 s each on one H200.", "HSE06 relaxation and search for lower electronic states in our DFT code (167 atoms): 29 s on one H100.", "HSE06 in our DFT code: both charges' relaxations, the points of both curves, and the searches for lower electronic states (167 atoms): 189 s on one H200.", "HSE06 relaxation of the perfect supercell, and band edges in the primitive cell, in our DFT code (168 atoms): 20 s on one H200.", "HSE06 electron–phonon couplings with the band edges in our DFT code (167 atoms): 92 s on one H200.", "DD-r²SCAN in our DFT code: both charges' relaxations, the points of both curves, and the searches for lower electronic states (167 atoms): 243 s on one H200.", "DD-r²SCAN relaxation of the perfect supercell, and band edges in the primitive cell, in our DFT code (168 atoms): 27 s on one H200.", "HISS in our DFT code: both charges' relaxations, the points of both curves, and the searches for lower electronic states (167 atoms): 252 s on one H200.", "HISS relaxation of the perfect supercell, and band edges in the primitive cell, in our DFT code (168 atoms): 41 s on one H200.", "r²SCAN in our DFT code: both charges' relaxations, the points of both curves, and the searches for lower electronic states (167 atoms): 679 s on 32 vCPUs (AMD EPYC).", "r²SCAN relaxation of the perfect supercell, and band edges in the primitive cell, in our DFT code (168 atoms): 18 s on 32 vCPUs (AMD EPYC)."]}